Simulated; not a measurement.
{"formula": "Mg4GaSn4", "space_group": "I4/mmm", "property": "plasma frequency and Fermi velocity", "method": {"name": "r²SCAN", "program": "The DFT code and BoltzTraP2 26.3.1", "known_error": "In our tests on 28 metals, its plasma frequencies missed the measured ones by 13% in the median and were mostly too high, most of all in the magnets Fe and FeSn, at 1.7 and 2.6 times the measured."}, "notes": ["BoltzTraP2 interpolated the bands from 2639 irreducible k-points. The sums over the Fermi surface are at 300 K, without spin–orbit coupling. The plasma frequency is Drude's, unscreened. All electrons are taken to have one mean free path λ, which isn't calculated. Correlations that make electrons heavier are left out.", "The remaining notes are on the crystal's structure and ground state.", "r²SCAN puts grey tin, the reference for Sn, about 0.1 eV per atom too far below white tin, the metal (against the real difference in Mehl et al., arXiv:2010.07168). So a metal's formation energy can be about 0.1 eV too high for each Sn atom, as our fit to measured intermetallics also finds, with a wide scatter. That changes its energy above the hull only where elemental Sn is a competing phase."], "structure": {"cell": {"a": 9.721, "c": 4.398}, "sites": [["Mg", "8h", 0.3372, 0.3372, 0], ["Ga", "2a", 0, 0, 0], ["Sn", "8i", 0.3137, 0, 0]], "relaxed_in": "r²SCAN", "starting_structure": "a calculated one from the Alexandria database"}, "values": {"plasma_frequency_eV": 6.33, "rms_fermi_velocity_1e5_m_per_s": 8.82, "resistivity_times_mean_free_path_1e-16_ohm_m2": 11.6, "lowest_plasma_frequency_eV": 5.97, "highest_plasma_frequency_eV": 6.51, "resistivity_times_mean_free_path_along_best_axis_1e-16_ohm_m2": 11.3, "resistivity_times_mean_free_path_along_worst_axis_1e-16_ohm_m2": 12.3}, "ground_state": {"method": "r²SCAN", "program": "dft", "energy_above_hull_meV_per_atom": 172, "magnetic_order": "none"}, "notes_on_the_results": {"notes": ["The plasma frequency is 6.51 eV in the ab plane and 5.97 along c, with a root mean square of 6.33. On their own k-mesh, these sums have 0.46 states per eV and atom at the Fermi level.", "The resistivity times λ is 11.3 × 10⁻¹⁶ Ω m² in the ab plane and 12.3 along c, with a harmonic mean of 11.6.", "The remaining notes are on the crystal's structure and ground state.", "The crystal's relaxation began in space group I4/m with 9 atoms in the primitive cell, and ended within 0.03 Å of the higher symmetry of space group I4/mmm."]}, "run_times": {"this_property": ["r²SCAN single point with band energies (9 atoms, 192 k-points, bands at 56 k-points): 11 s on 4 vCPUs (AMD EPYC).", "r²SCAN single point with band energies, 9 runs (9 atoms, 192 k-points): from 9 s (bands at 320 k-points) to 38 s (bands at 1,319 k-points) on 16 vCPUs, summing to 2.9 min.", "BoltzTraP2, band interpolation and Boltzmann transport, 5 runs (9 atoms, 7 bands): from 16 s (56 irreducible k-points) to 77 s (2,639 irreducible k-points) on 4 vCPUs (AMD EPYC), summing to 2.6 min.", "Together these used 58 vCPU-minutes."]}}